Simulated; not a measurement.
{"formula": "Y4GeSeS2", "space_group": "P2/m", "property": "relaxed structure and formation energy", "method": {"name": "r²SCAN", "program": "dft", "known_error": "On compounds other than oxides and halides in our tests, it missed measured formation enthalpies by 0.06 eV per atom and volumes by 1.6% on average. Its competing phases and elements may have used any of our builds. Put on one zero, their energies agreed within 0.13 meV per atom in nine of ten, but about one magnetic run in fifty ended in another state."}, "notes": ["A learned potential took the relaxation's first steps, and DFT finished it. No distortion of lower symmetry was looked for, except any that an order of spins or orbitals brings, so the crystal may be unstable against one.", "The hull is built from a list of measured and predicted phases of these elements, in the same method. Most of those were relaxed by a learned potential and then loosely by DFT, which in a few left the potential's cell as it was.", "In our tests the cohesive energies of 22 transition metals missed by 0.4 eV per atom on average, and a compound carries its elements' errors in proportion.", "The states at the Fermi level are averaged over about 0.1 eV.", "A label such as Y1 counts that element's sites, in the structure's order.", "The formation energy is relative to hcp Y (ferromagnetic in r²SCAN, unlike the real metal; the moments lower that metal by about 40 meV per Y atom), diamond Ge, trigonal Se and orthorhombic S₈.", "Our list of phases has no other structure of this formula, so none was compared."], "values": {"formation_energy_eV_per_atom": -1.966, "energy_above_hull_meV_per_atom": 19, "cohesive_energy_eV_per_atom": 5.57, "band_gap_eV": 0.0, "states_at_fermi_level_per_eV_per_atom": 0.31, "unenhanced_sommerfeld_coefficient_mJ_per_K2_per_mol_of_atoms": 0.74, "density_g_per_cm3": 5.15, "volume_Å3_per_atom": 23.02, "magnetic_order": "none", "dimensions_of_bonding": 3, "is_polar": false, "nearest_neighbours_Å": {"Y–S": 2.79, "Y–Ge": 2.82, "Y–Se": 2.89}, "neighbours": {"Y1": "3 S (2 at 2.79 and 1 at 2.87 Å), 1 Ge at 2.82 Å and 2 Se at 2.91 Å", "Y2": "3 S (1 at 2.80 and 2 at 2.86 Å), 2 Ge at 2.83 Å and 1 Se at 2.89 Å [YS₃Se, with angles of 88, 89, 91 and 179°]", "Ge": "6 Y (2 at 2.82 and 4 at 2.83 Å) [octahedron]", "Se": "6 Y (2 at 2.89 and 4 at 2.91 Å)", "S1": "6 Y (4 at 2.79 and 2 at 2.80 Å)", "S2": "6 Y (4 at 2.86 and 2 at 2.87 Å)"}, "shortest_distances_of_other_pairs_Å": {"Y–Y": 3.85}, "lowest_mixture_of_other_formulas": [{"formula": "Y4GeS3", "space_group": "I4/mmm", "share_of_atoms": 0.571, "formation_energy_eV_per_atom": -2.038, "structure_is_by_analogy": true}, {"formula": "Y10Ge3Se7", "space_group": "C2/m", "share_of_atoms": 0.357, "formation_energy_eV_per_atom": -1.845, "structure_is_by_analogy": true}, {"formula": "YS", "space_group": "Fm-3m", "share_of_atoms": 0.071, "formation_energy_eV_per_atom": -2.264, "structure_is_from": "the Materials Project"}], "energy_above_that_mixture_meV_per_atom": 19}, "structure": {"cell": {"a": 6.936, "b": 4.022, "c": 7, "beta": 109.43}, "sites": [["Y", "2m", 0.2581, 0, 0.763], ["Y", "2n", 0.2506, 0.5, 0.2429], ["Ge", "1a", 0, 0, 0], ["Se", "1f", 0, 0.5, 0.5], ["S", "1e", 0.5, 0.5, 0], ["S", "1g", 0.5, 0, 0.5]], "relaxed_in": "r²SCAN", "before_relaxation": {"source": "a calculated one from the Alexandria database", "space_group": "P2/m", "cell": {"a": 6.952, "b": 4.032, "c": 7.018, "beta": 109.53}, "sites": [["Y", "2m", 0.2594, 0, 0.7633], ["Y", "2n", 0.2525, 0.5, 0.2444], ["Ge", "1a", 0, 0, 0], ["Se", "1f", 0, 0.5, 0.5], ["S", "1e", 0.5, 0.5, 0], ["S", "1g", 0.5, 0, 0.5]]}}, "notes_on_the_results": {"notes": ["Through its 2 Se and 3 S, Y1 shares edges with 8 Y, and corners with 9 Y (Y–S/Se–Y 89 to 180°). Through its 1 Se and 3 S, Y2 shares edges with 5 Y, and corners with 10 Y (Y–S/Se–Y 89 to 180°). That count leaves out Ge.", "No lower state came from starting with parallel spins."]}, "run_times": {"relaxation_and_ground_state": ["The learned potential PET-MAD, first guess at the structure, which DFT may not use (8 atoms): 15 s on 4 vCPUs (AMD EPYC).", "r²SCAN single point, 4 runs (8 atoms): from 11 s (168 k-points, light settings) to 17 s (168 k-points, spin-polarised, light settings) on 4 vCPUs (AMD EPYC), summing to 56 s.", "r²SCAN single point (8 atoms, 432 k-points): 12 s on 16 vCPUs (AMD EPYC).", "r²SCAN relaxation (8 atoms, 224 k-points, 4 steps): 9 s on 16 vCPUs (AMD EPYC).", "r²SCAN single point with band energies (8 atoms, 250 k-points, bands at 298 k-points): 10 s on 16 vCPUs (AMD EPYC).", "Together these used 13 vCPU-minutes."]}}